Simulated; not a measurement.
{"formula": "CaCuAsO4", "space_group": "Imma", "property": "electric field gradients and quadrupole couplings", "method": {"name": "r²SCAN", "program": "dft", "known_error": "In our tests on 74 crystals, 83 quadrupole couplings of various elements lay typically 10% from the measured ones, and within 25% four times in five, though small ones can be far off."}, "notes": ["The gradients are for atoms at rest. Vzz is the tensor's principal value of largest size. A coupling is the size of eQVzz/h, for the isotope's tabulated quadrupole moment Q (Stone, IAEA, INDC(NDS)-0833, 2021). A site's number counts its element's sites in the structure's order.", "The remaining notes are on the crystal's structure and ground state.", "r²SCAN binds monovalent Cu in oxides too weakly against divalent Cu and the metal, by about 0.1 eV for each Cu atom in our test against measurement. So it makes Cu₂O unstable against CuO and Cu, though the real one is stable.", "r²SCAN puts Cu's and Ag's filled d levels too high, so such a compound's gap is typically 0.8 to 1.5 eV too narrow, and can close."], "caution": "Some of these results are doubtful; see the notes after them.", "values": {"sites": {"Ca": {"Vzz_1e21_V_per_m2": -3.5, "asymmetry": 0.38, "isotope": "43Ca", "quadrupole_coupling_size_MHz": 3.45, "highest_NQR_line_MHz": 0.729}, "Cu": {"Vzz_1e21_V_per_m2": 9.17, "asymmetry": 0.94, "Vzz_axis": "at 85° to its shortest bond (to O)", "isotope": "63Cu", "quadrupole_coupling_size_MHz": 48.8, "highest_NQR_line_MHz": 27.8}, "As": {"Vzz_1e21_V_per_m2": -9.91, "asymmetry": 0.69, "isotope": "75As", "quadrupole_coupling_size_MHz": 74.5, "highest_NQR_line_MHz": 40.1}, "O1": {"Vzz_1e21_V_per_m2": 14.3, "asymmetry": 0.09, "isotope": "17O", "quadrupole_coupling_size_MHz": 8.85, "highest_NQR_line_MHz": 2.65}, "O2": {"Vzz_1e21_V_per_m2": 12.3, "asymmetry": 0.38, "isotope": "17O", "quadrupole_coupling_size_MHz": 7.6, "highest_NQR_line_MHz": 2.22}}}, "structure": {"cell": {"a": 5.829, "b": 7.667, "c": 8.002}, "sites": [["Ca", "4a", 0, 0, 0], ["Cu", "4c", 0.25, 0.25, 0.25], ["As", "4e", 0, 0.25, 0.6052], ["O", "8h", 0, 0.0644, 0.713], ["O", "8i", 0.2453, 0.25, 0.4807]], "relaxed_in": "r²SCAN", "starting_structure": "a calculated one from the Alexandria database"}, "ground_state": {"method": "r²SCAN", "program": "dft", "energy_above_hull_meV_per_atom": 87, "magnetic_order": "none"}, "notes_on_the_results": {"notes": ["By Löwdin's projections, Cu's d orbitals hold 9.69 electrons, and dxy + dx²−y² − (dxz + dyz)/2 − dz² is −0.07, with z along the axis of Vzz. These counts move charge from anions to cations, so they compare only between sites with like neighbours, and to about 0.03 electron. A positive imbalance makes Vzz more positive, but uneven p orbitals, which aren't counted, often outweigh it.", "Where the asymmetry is near 1, Vzz's sign and axis say little."]}, "run_times": {"this_property": ["r²SCAN single point with electric field gradients (14 atoms, 256 k-points): 21 s on 4 vCPUs (AMD EPYC).", "r²SCAN single point (14 atoms, 256 k-points): 25 s on 4 vCPUs (AMD EPYC).", "Together these used 3.1 vCPU-minutes."]}}